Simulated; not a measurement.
{"material": "Fm-3m LaH₂(111) on P6₃22 Ni₃N(0001)", "family": "joints between two conductors", "design": {"substrate": "Ni3N", "film": "LaH2", "fit": 1}, "method": "One abrupt interface between two stoichiometric slabs in vacuum, at 0 K, with the film strained to the substrate. Indices are on the axes of each space group's standard setting. Each crystal was relaxed beforehand in r²SCAN+rVV10 in VASP. The learned potential PET-MAD ranked its faces and endings, and with D3 chose the arrangement, and but for magnetic metals and some other magnets set the film's thinning and inner displacements and each slab's far face, which DFT holds as they are. r²SCAN+rVV10 in our DFT code (PAW, 480 eV, dipole correction) relaxed up to 6 Å on each side of the interface, and the same atoms of each slab alone, for up to three pairs of endings. The values are those of the pair with the highest work of separation less the cost of its two cuts, which is the potential's less what the bare slabs gain in DFT.", "check_against_measurements": {"summary": "The works were compared with published values for 30 pairs. The 6 pairs of solid elements, whose values rest on estimated surface energies, were 0.27 J/m² off (root mean square), but the 24 of a metal on a carbide, nitride or boride, mostly measured as liquid drops and then raised by 28% (the median by which the solid metals' calculated surface energies exceed their liquids' measured surface tensions), were 1.3 J/m² too high on average, and their differences hardly beat predicting none (1.15 against 1.26 J/m²). The work functions of 41 faces, nearly all of elements, were 0.31 eV off, and 0.11 eV too low on average. Works between other compounds, and the distance, are unchecked. About a fifth of the library was added after this comparison: most of its magnets, ordered alloys and semimetals, every crystal of over 24 atoms, and those with Pr, Nd or a noble gas.", "properties": {"work of separation": {"bar": "missed, with an error in a change of 1.18 J/m², against a bar of 0.45 and 1.44 for predicting no change", "least_change_taken_as_resolved": "1.45 J/m²"}, "contact potential": {"bar": "missed, with an error in a change of 0.41 eV, against a bar of 0.30 and 0.82 for predicting no change", "least_change_taken_as_resolved": "0.45 eV"}}}, "warnings": ["Nothing tests whether the two crystals would react, or whether this interface could be grown. Other faces, endings or oxygen contents can give very different values."], "caution": "Some of these results are doubtful; see the notes after them.", "substrate": {"formula": "Ni3N", "space_group": "P6_322", "lattice_lengths_A": [4.57, 4.57, 4.228], "face": "(0001)", "cells_in_the_ending": 1, "outer_planes_before_relaxing": "Ni₃, N at 1.1 Å, Ni₃ at 2.1 Å", "bare_work_function_eV": 5.29}, "film": {"formula": "LaH2", "space_group": "Fm-3m", "lattice_lengths_A": [5.651, 5.651, 5.651], "face": "(111)", "cells_in_the_ending": 1, "outer_planes_before_relaxing": "H, La at 0.8 Å, H at 1.6 Å", "note": "The lattice lengths are the unstrained crystal's, and the bare levels the strained film's.", "bare_work_function_eV": 2.63}, "fit": "4 cells of LaH₂(111) on 3 of Ni₃N(0001), with [1-10] along [1-100], in 54.3 Å² and 120 atoms; the film is strained by −0.9% and −0.9% in the plane and +0.5% along its normal", "values": {"work_of_separation_J_per_m2": 2.79, "shortest_distance_across_A": 1.59, "contact_potential_eV": -2.66}, "standard_errors": {}, "definitions": {"work_of_separation_J_per_m2": "The energy to part the interface into two relaxed slabs, with the film still strained.", "shortest_distance_across_A": "The shortest distance between an atom of the substrate and one of the film.", "contact_potential_eV": "The film's work function less the substrate's, on the bare faces that join."}, "search": ["the learned potential PET-MAD, with D3's dispersion, relaxed 32 placings of 2 pairs of endings, and has a work of separation of 2.85 J/m² for this one", "Ni₃N ends, before relaxing and in one cell of its face, in Ni₃, N at 1.1 Å, Ni₃ at 2.1 Å", "LaH₂ ends, before relaxing and in one cell of its face, in H, La at 0.8 Å, H at 1.6 Å"], "other_endings": [], "bonding": "shortest distance across 1.59 Å (H–Ni, the film's atom first); contacts within 1.17 times their covalent radii and 0.7 Å of both atoms' shortest: H–Ni 5.5 per nm² at 1.59 Å, La–Ni 16.6 per nm² at 2.71–3.10 Å", "structure": {"cell_A": [[0.0, 7.916, 0.0], [-6.856, -3.958, 0.0], [0.0, 0.0, 38.4]], "symbols": "N Ni Ni Ni N Ni Ni Ni N Ni Ni Ni N Ni Ni Ni N Ni Ni Ni N Ni Ni Ni N Ni Ni Ni N Ni Ni Ni N Ni Ni Ni N Ni Ni Ni N Ni Ni Ni N Ni Ni Ni N Ni Ni Ni N Ni Ni Ni N Ni Ni Ni N Ni Ni Ni N Ni Ni Ni N Ni Ni Ni H La H H La H H La H H La H H La H H La H H La H H La H H La H H La H H La H H La H H La H H La H H La H H La H", "substrate_atoms": 72, "positions_from_the_learned_potential_A": [[-4.57, 2.64, 6.95], [-1.51, -0.03, 7.84], [-6.07, 2.67, 7.85], [-3.84, 1.32, 7.84], [-2.29, 1.32, 8.88], [-5.33, 1.29, 9.97], [-3.02, 2.66, 9.97], [-3.07, 0.01, 9.97], [-4.57, 2.64, 11.01], [-1.5, -0.0, 12.07], [-6.11, 2.66, 12.07], [-3.82, 1.3, 12.07], [-2.29, 1.32, 13.12], [-5.31, 1.29, 14.16], [-3.02, 2.66, 14.18], [-3.08, 0.02, 14.18], [-4.55, 2.62, 15.23], [-1.54, -0.0, 16.36], [-6.11, 2.62, 16.22], [-3.8, 1.33, 16.37], [-2.28, 1.32, 17.49], [-5.35, 1.31, 18.4], [-3.05, 2.7, 18.5], [-3.1, -0.03, 18.51], [-6.85, -1.32, 6.95], [-3.8, 3.93, 7.84], [-1.5, 2.67, 7.85], [-6.13, -2.64, 7.84], [-4.57, -2.64, 8.88], [-0.76, 1.29, 9.97], [-5.31, -1.3, 9.97], [-5.36, 3.97, 9.97], [-6.86, -1.32, 11.01], [-3.78, 3.96, 12.07], [-1.54, 2.66, 12.07], [-6.11, -2.66, 12.07], [-4.57, -2.64, 13.12], [-0.76, 1.28, 14.18], [-5.34, -1.3, 14.16], [-5.35, 3.94, 14.16], [-0.03, 2.63, 15.22], [-3.76, 3.95, 16.23], [-1.51, 2.63, 16.36], [-6.13, -2.68, 16.23], [-4.57, -2.64, 17.32], [-0.7, 1.29, 18.5], [-5.4, -1.24, 18.16], [-5.37, 3.86, 18.16], [-2.28, 6.6, 6.95], [-6.08, -0.03, 7.84], [-3.79, -1.29, 7.85], [-1.56, 5.28, 7.84], [-0.0, 5.28, 8.88], [-3.05, 5.25, 9.97], [-0.74, 6.61, 9.97], [-0.79, 3.97, 9.97], [-2.28, -1.32, 11.01], [-6.07, -0.0, 12.07], [-3.82, -1.3, 12.07], [-1.54, 5.25, 12.07], [0.0, 5.28, 13.12], [-3.03, 5.27, 14.16], [-0.75, 6.63, 14.16], [-0.8, 3.95, 14.16], [-2.28, -1.29, 15.23], [-6.1, 0.03, 16.22], [-3.83, -1.27, 16.24], [-1.5, 5.27, 16.22], [-0.0, 5.28, 17.36], [-2.94, 5.29, 18.17], [-0.74, 6.59, 18.39], [-0.77, 3.97, 18.39], [-1.11, 7.26, 31.45], [-2.25, 5.28, 30.53], [-6.83, 1.32, 29.79], [-2.25, 5.28, 28.19], [-6.82, 1.32, 27.32], [-1.11, 7.26, 26.49], [-6.82, 1.32, 24.87], [-1.1, 7.24, 24.06], [-2.28, 5.28, 23.25], [-1.14, -0.6, 21.67], [-2.18, 5.28, 20.66], [-6.82, 1.33, 21.82], [-1.11, 3.31, 31.45], [-2.25, 1.32, 30.53], [-6.83, -2.64, 29.79], [-2.25, 1.33, 28.19], [-6.82, -2.64, 27.32], [-1.11, 3.3, 26.49], [-6.82, -2.63, 24.87], [-1.09, 3.32, 24.06], [-2.25, 1.32, 23.34], [-1.14, 3.25, 21.67], [-2.25, 1.33, 20.88], [-0.06, 1.33, 19.97], [-4.54, 5.28, 31.45], [-5.68, 3.3, 30.53], [-3.4, 3.3, 29.79], [-5.68, 3.3, 28.19], [-3.39, 3.3, 27.32], [-4.54, 5.28, 26.49], [-3.39, 3.3, 24.87], [-4.53, 5.28, 24.04], [-5.67, 3.33, 23.25], [-4.54, 5.28, 21.58], [-5.72, 3.25, 20.67], [-3.36, 3.23, 19.98], [-4.54, 1.33, 31.45], [-5.68, -0.66, 30.53], [-3.4, -0.66, 29.79], [-5.68, -0.65, 28.19], [-3.39, -0.66, 27.32], [-4.54, 1.32, 26.49], [-3.39, -0.66, 24.87], [-4.55, 1.33, 24.06], [-5.67, -0.68, 23.25], [-4.48, 1.32, 21.67], [-5.7, -0.6, 20.67], [-3.36, -0.58, 19.99]], "relaxed_positions_A": [[-4.57, 2.64, 6.95], [-1.51, -0.03, 7.84], [-6.07, 2.67, 7.85], [-3.84, 1.32, 7.84], [-2.29, 1.32, 8.88], [-5.33, 1.29, 9.97], [-3.02, 2.66, 9.97], [-3.07, 0.01, 9.97], [-4.57, 2.64, 11.01], [-1.5, 0.0, 12.07], [-6.11, 2.66, 12.07], [-3.82, 1.3, 12.07], [-2.29, 1.32, 13.12], [-5.31, 1.29, 14.17], [-3.02, 2.65, 14.19], [-3.07, 0.02, 14.19], [-4.55, 2.62, 15.23], [-1.54, -0.01, 16.39], [-6.11, 2.6, 16.22], [-3.81, 1.34, 16.39], [-2.29, 1.32, 17.52], [-5.35, 1.3, 18.41], [-3.04, 2.71, 18.52], [-3.11, -0.03, 18.52], [-6.85, -1.32, 6.95], [-3.8, 3.93, 7.84], [-1.5, 2.67, 7.85], [-6.13, -2.64, 7.84], [-4.57, -2.64, 8.88], [-0.76, 1.29, 9.97], [-5.31, -1.3, 9.97], [-5.36, 3.97, 9.97], [-6.86, -1.32, 11.01], [-3.78, 3.96, 12.07], [-1.54, 2.66, 12.07], [-6.11, -2.66, 12.07], [-4.57, -2.64, 13.12], [-0.77, 1.29, 14.19], [-5.34, -1.31, 14.17], [-5.34, 3.95, 14.17], [-0.03, 2.63, 15.24], [-3.73, 3.96, 16.22], [-1.5, 2.63, 16.39], [-6.13, -2.7, 16.22], [-4.57, -2.64, 17.33], [-0.71, 1.27, 18.52], [-5.42, -1.27, 18.15], [-5.35, 3.85, 18.14], [-2.28, 6.6, 6.95], [-6.08, -0.03, 7.84], [-3.79, -1.29, 7.85], [-1.56, 5.28, 7.84], [-0.0, 5.28, 8.88], [-3.05, 5.25, 9.97], [-0.74, 6.61, 9.97], [-0.79, 3.97, 9.97], [-2.28, -1.32, 11.01], [-6.07, 0.0, 12.07], [-3.82, -1.3, 12.07], [-1.54, 5.25, 12.07], [0.0, 5.28, 13.12], [-3.03, 5.28, 14.17], [-0.75, 6.63, 14.17], [-0.79, 3.96, 14.17], [-2.28, -1.29, 15.23], [-6.11, 0.02, 16.23], [-3.84, -1.26, 16.23], [-1.5, 5.28, 16.23], [-0.0, 5.27, 17.4], [-2.96, 5.31, 18.15], [-0.74, 6.59, 18.41], [-0.77, 3.98, 18.41], [-1.12, 7.26, 31.5], [-2.26, 5.28, 30.58], [-6.84, 1.32, 29.84], [-2.26, 5.28, 28.24], [-6.83, 1.32, 27.37], [-1.12, 7.26, 26.54], [-6.83, 1.32, 24.92], [-1.12, 7.26, 24.1], [-2.28, 5.28, 23.28], [-1.14, -0.61, 21.7], [-2.2, 5.28, 20.77], [-6.83, 1.33, 21.94], [-1.12, 3.3, 31.5], [-2.26, 1.32, 30.58], [-6.84, -2.64, 29.84], [-2.26, 1.32, 28.24], [-6.83, -2.64, 27.37], [-1.12, 3.3, 26.54], [-6.83, -2.64, 24.92], [-1.11, 3.31, 24.11], [-2.26, 1.33, 23.38], [-1.13, 3.27, 21.7], [-2.26, 1.33, 20.96], [-0.04, 1.33, 19.96], [-4.55, 5.28, 31.5], [-5.69, 3.3, 30.58], [-3.41, 3.3, 29.84], [-5.69, 3.3, 28.24], [-3.4, 3.3, 27.37], [-4.55, 5.28, 26.54], [-3.4, 3.3, 24.92], [-4.54, 5.28, 24.05], [-5.68, 3.32, 23.28], [-4.54, 5.29, 21.58], [-5.73, 3.26, 20.75], [-3.37, 3.26, 19.98], [-4.55, 1.33, 31.5], [-5.69, -0.66, 30.58], [-3.41, -0.66, 29.84], [-5.69, -0.66, 28.24], [-3.4, -0.66, 27.37], [-4.55, 1.32, 26.54], [-3.4, -0.66, 24.92], [-4.54, 1.32, 24.1], [-5.68, -0.68, 23.28], [-4.5, 1.34, 21.7], [-5.71, -0.59, 20.77], [-3.37, -0.59, 19.99]], "largest_force_eV_per_A": 0.04}, "notes_on_the_results": {"warnings": ["The joined cell has rearranged, moving an atom of H in LaH₂ by 2.0 Å, and another search could end elsewhere."]}, "run_times": ["structure search with the learned potential PET-MAD and D3 (120 atoms): 264 s on 16 vCPUs (AMD EPYC).", "r²SCAN+rVV10 relaxation of a slab in our DFT code, 3 runs (48 to 120 atoms): 29 to 396 s each on 16 vCPUs (Intel Xeon).", "r²SCAN+rVV10 single point of a slab in our DFT code, 3 runs (48 to 120 atoms): 40 to 381 s each on 16 vCPUs (AMD EPYC)."]}